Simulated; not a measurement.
{"formula": "ScMo2O6", "space_group": "P2_1", "property": "band gap", "method": {"name": "HSE06, without phonons or spin–orbit coupling", "program": "dft", "known_error": "In our one test on a magnet of a 4d or 5d metal HSE06's gap was about 2 eV wider than the measured one, and in 44 magnetic insulators of 3d metals it missed by 0.7 eV on average."}, "notes": ["Those differ slightly, which adds to the error of any difference between the runs, and can by itself fail a check.", "Whether the gap is direct is judged in the zone of the magnetic cell, which is twice as large as the crystal's primitive cell and folds its bands.", "An atomic sphere holds only a third to three quarters of a 4d or 5d ion's spin.", "The remaining notes are on the crystal's structure and ground state.", "The gap in r²SCAN+U may be too narrow, but a U on Mo or W can also open a gap in a crystal that is really a metal.", "r²SCAN+U can choose the wrong magnetic order, or give one to a crystal that really has none.", "With a U, an order of the d orbitals can distort a crystal far more than it really does."], "caution": "Some of these results are doubtful; see the notes after them.", "values": {"band_gap_eV": 0.97, "gap_type": "indirect", "least_direct_gap_eV": 1.28, "sizes_of_the_largest_moments_within_atomic_spheres_μB": {"Mo": 1.02}}, "structure": {"cell": {"a": 5.673, "b": 4.685, "c": 7.884, "beta": 92.06}, "sites": [["Sc", "2a", 0.2471, 0, 0.4994], ["Mo", "2a", 0.0832, 0.512, 0.8347], ["Mo", "2a", 0.425, 0.5086, 0.1751], ["O", "2a", 0.0547, 0.6817, 0.6106], ["O", "2a", 0.1237, 0.3132, 0.0638], ["O", "2a", 0.2161, 0.7904, 0.2497], ["O", "2a", 0.2885, 0.201, 0.7392], ["O", "2a", 0.3945, 0.7162, 0.9367], ["O", "2a", 0.4472, 0.3162, 0.3897]], "relaxed_in": "r²SCAN+U (U = 2.7 eV on Mo)", "starting_structure": "a calculated one from the Open Quantum Materials Database"}, "ground_state": {"method": "r²SCAN+U", "program": "dft", "energy_above_hull_meV_per_atom": 33, "band_gap_eV": 0.92, "magnetic_order": "antiferromagnetic"}, "notes_on_the_results": {"notes": ["HSE06 can hold up moments and open a false gap in a compound of a 4d or 5d metal that is really a metal, as many ruthenates and molybdates are.", "The remaining notes are on the crystal's structure and ground state.", "The crystal's relaxation began in space group P2_1/c with 18 atoms in the primitive cell, and didn't keep that symmetry.", "A U works against bonds between atoms of Mo or W, and favours moments in their place: in our tests with r²SCAN, it removed the pairs of MoO₂'s measured structure, and took the real La₂Mo₂O₇ from 9 to 67 meV per atom above the hull. Here such atoms have moments and lie near enough to bond, so those moments, the structure and any gap may be false, and the crystal may seem more stable than it is."]}, "run_times": {"this_property": ["HSE06 single point with band energies (36 atoms, 18 k-points, bands at 9 k-points, spin-polarised): 3.8 min on 16 vCPUs (AMD EPYC).", "PBEsol+U single point, 2 runs (36 atoms, 9 k-points, spin-polarised): 15 to 29 s each on 4 vCPUs (AMD EPYC).", "PBEsol+U search for the lowest filling of the orbitals (36 atoms, 9 k-points, spin-polarised, light settings): 2.1 min on 4 vCPUs (AMD EPYC).", "HSE06 single point with band energies (36 atoms, 18 k-points, bands at 9 k-points, spin-polarised): 15 min on 16 vCPUs (AMD EPYC).", "Together these used 5.1 vCPU-hours."]}}